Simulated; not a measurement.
{"formula": "Li3Y2ScTe6", "space_group": "C2/m", "property": "refractive index and optical absorption", "method": {"name": "r²SCAN with spin–orbit coupling, by independent particles, with the shift that would give HSE06's gap without the coupling, and without excitons, local fields or phonons", "program": "dft", "known_error": "In our tests it missed 15 measured gaps of compounds of Tl, Pb or Bi by 0.4 eV on average, mostly too low, and eight refractive indices were 4% too high."}, "notes": ["Each transition is smeared by 0.1 eV, which limits how well an onset is placed.", "The onsets share the error of HSE06's gap. In our tests on 150 semiconductors to which it gave 1 to 4 eV, HSE06 missed the measured gap by 0.3 eV on average, and was up to about 1 eV too narrow in ionic ones.", "The remaining notes are on the crystal's structure and ground state.", "Without spin–orbit coupling, a narrow gap in r²SCAN+rVV10 of a compound of Sb, Te, Hg or Tl can be too wide as well as too narrow.", "With spin–orbit coupling a gap in r²SCAN+rVV10 is usually too narrow, so it needn't be nearer the real one than the gap without."], "caution": "Some of these results are doubtful; see the notes after them.", "structure": {"cell": {"a": 7.392, "b": 12.804, "c": 7.407, "beta": 109.41}, "sites": [["Li", "2a", 0, 0, 0], ["Li", "4g", 0, 0.3319, 0], ["Y", "4h", 0, 0.1665, 0.5], ["Sc", "2d", 0, 0.5, 0.5], ["Te", "4i", 0.2618, 0, 0.7502], ["Te", "8j", 0.2448, 0.339, 0.7517]], "relaxed_in": "r²SCAN+rVV10", "starting_structure": "a calculated one from the Alexandria database"}, "values": {"refractive_index_at_long_wavelengths": 2.81, "electronic_permittivity": 7.9, "refractive_index_at_589_nm": 3.45, "refractive_index_at_589_nm_by_polarisation": {"perpendicular to the ab plane": 3.12, "along b": 3.59, "along a": 3.6}, "birefringence_at_long_wavelengths": 0.162, "birefringence_at_589_nm": 0.474, "abbe_number": null, "onset_of_direct_absorption_at_1_per_μm_eV": 2.03, "onset_above_band_gap_eV": 0.84, "onset_of_direct_absorption_at_10_per_μm_eV": 2.48, "direct_absorption_at_589_nm_per_μm": 2.6, "efficiency_of_an_ideal_solar_cell_0.5_μm_thick_by_direct_absorption_percent": 11.1}, "ground_state": {"method": "r²SCAN+rVV10", "program": "dft", "energy_above_hull_meV_per_atom": 10, "magnetic_order": "none"}, "notes_on_the_results": {"notes": ["Every transition is moved up by 0.41 eV, which without the coupling would make the least direct gap 2.15 eV, as in HSE06. The coupling narrows r²SCAN's least direct gap by 0.14 eV, to 1.60 eV, which the shift makes 2.01 eV. It narrows r²SCAN's band gap by 0.29 eV, and the same change turns the 1.48 eV in HSE06 into 1.19 eV.", "The absorption at 589 nm is rough: near that height above the edge, a sum on this k-mesh without the coupling can give over three times the converged absorption. The absorption that is given below without the coupling is the converged one.", "Some polarisation reaches 1 per μm at 2.01 eV, and at 2.09 eV all of them do, a spread of 0.08 eV. The first polarisation lies along b and the last perpendicular to the ab plane, 90° apart.", "Up to 9 eV, the mean ε₂, smoothed by 0.1 eV, has peaks of 9.2 at 2.9 eV, 9.1 at 4.9 eV and 9.9 at 6.4 eV.", "Light of 589 nm lies above the direct gap, so the index there is the real part of a complex one, which we haven't tested and which can change fast with the wavelength. The mean index rises by 0.4615 from 656 to 486 nm, for an Abbe number of 5.3, which doesn't count, since the crystal absorbs at or near those wavelengths.", "Sunlight (AM1.5G) offers 40.5 mA/cm² above the band gap of 1.19 eV, of which a film 500 nm thick on a mirror, with no reflection at its front, absorbs 13.9 by direct transitions. With only the radiative loss of a perfect absorber with that gap, a film's efficiency would be 11.1%. With so indirect a gap a real film also absorbs with a phonon's help, as silicon does, and could be far more efficient.", "Without the coupling, by the same functional and shift, absorption would reach 1 per μm at 2.27 eV, which is 0.79 eV above its band gap of 1.48 eV; the index at 589 nm would be 3.29; a film's efficiency would be 10.3%."]}, "run_times": {"this_property": ["r²SCAN single point, 2 runs (12 atoms): 7 s (3×3×3 k-mesh) and 18 s (5×5×5 k-mesh) on 4 vCPUs (Intel Xeon).", "r²SCAN single point with band energies (12 atoms, 3×3×3 k-mesh, bands at 77 k-points): 9 s on 16 vCPUs (Intel Xeon).", "r²SCAN single point with band energies (12 atoms, 3×3×3 k-mesh, bands at 28 k-points): 14 s on 4 vCPUs (Intel Xeon).", "HSE06 single point with band energies (12 atoms, 60 k-points, bands at 4 k-points): 42 s on 16 vCPUs (Intel Xeon).", "r²SCAN+SOC single point with band energies (12 atoms, 3×3×3 k-mesh, with a search for the band edges over many further k-points): 12 s on 16 vCPUs (Intel Xeon).", "r²SCAN+SOC single point with independent-particle optics (12 atoms, 108 k-points, 864-point k-mesh for the optics, 288 bands): 7.6 min on 16 vCPUs (Intel Xeon).", "r²SCAN single point with independent-particle optics (12 atoms, 108 k-points, 864-point k-mesh for the optics, 144 bands): 71 s on 16 vCPUs (Intel Xeon).", "r²SCAN single point with independent-particle optics (12 atoms, 60 k-points, 30-point k-mesh for the optics, 144 bands, k·p interpolation between the k-points): 1.8 min on 4 vCPUs (Intel Xeon).", "Together these used 2.8 vCPU-hours."]}}